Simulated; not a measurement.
{"formula": "Cs2NaLuF6", "space_group": "Fm-3m", "property": "spin–orbit splittings at the band edges", "method": {"name": "r²SCAN with spin–orbit coupling", "program": "dft", "known_error": "In our tests on 11 semiconductors with no atom heavier than tellurium, r²SCAN's split-off energies were typically 5% under the measured ones (in Carrier and Wei, arXiv:cond-mat/0403409), while its gaps are usually too narrow, and its spin splittings have had only one test against measurement (Sakano et al., arXiv:1205.3005)."}, "notes": ["The bands, and so the gap, were made self-consistent with spin–orbit coupling, with no atom moved.", "The crystal has an inversion, which with time reversal keeps every level twofold, so no band's spins are split.", "r²SCAN puts lutetium's filled 4f level too high, so it may form the valence top here or mix into it, where a real crystal's doesn't.", "The remaining notes are on the crystal's structure and ground state.", "r²SCAN puts Lu's filled 4f levels above fluorine's 2p band, so a fluoride's gap can be too narrow in r²SCAN. In our tests two Lu fluorides' gaps lay 1.2 to 1.3 eV under those with Y in place of Lu, against 0.2 to 0.3 in HSE06.", "The gap of a halide in r²SCAN is typically 25 to 35% too narrow, by our tests."], "caution": "Some of these results are doubtful; see the notes after them.", "structure": {"cell": {"a": 8.966}, "sites": [["Cs", "8c", 0.25, 0.25, 0.25], ["Na", "4a", 0, 0, 0], ["Lu", "4b", 0.5, 0.5, 0.5], ["F", "24e", 0.2615, 0, 0]], "relaxed_in": "r²SCAN", "starting_structure": "a calculated one from the Alexandria database"}, "values": {"r²SCAN_gap_without_the_coupling_eV": 7.03, "r²SCAN_gap_with_the_coupling_eV": 6.4, "valence_top_at": "Γ", "conduction_bottom_at": "Γ", "valence_spin_splitting_meV": 0, "valence_spin_splitting_coefficient_α_eV_Å": 0, "conduction_spin_splitting_meV": 0, "conduction_spin_splitting_coefficient_α_eV_Å": 0}, "ground_state": {"method": "r²SCAN", "program": "dft", "energy_above_hull_meV_per_atom": 0, "magnetic_order": "none"}, "notes_on_the_results": {"notes": ["Without the coupling, the valence edge at Γ is a threefold level. With it, the second pair of levels there lies 106 meV lower than the first, and the third 106 meV lower. The closest fit to one threefold level has a split-off energy of 106 meV, with the reverse of the coupling's sign in p orbitals. That doesn't count as a value, since without the coupling another level lies only 297 meV beyond it, and may be among those pairs.", "Without the coupling, the conduction edge isn't a threefold level that lies clear of the other bands, so it gets no split-off energy."]}, "run_times": {"this_property": ["r²SCAN+SOC single point with band energies (10 atoms, 4×4×4 k-mesh, with a search for the band edges over many further k-points): 6 s on 16 vCPUs (AMD EPYC)."]}}